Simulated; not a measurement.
{"formula": "Zr7O11N2", "space_group": "P1", "property": "electric field gradients and quadrupole couplings", "method": {"name": "r²SCAN", "program": "dft", "known_error": "In our tests on 74 crystals, 83 quadrupole couplings of various elements lay typically 10% from the measured ones, and within 25% four times in five, though small ones can be far off."}, "notes": ["The gradients are for atoms at rest. Vzz is the tensor's principal value of largest size. A coupling is the size of eQVzz/h, for the isotope's tabulated quadrupole moment Q (Stone, IAEA, INDC(NDS)-0833, 2021). A site's number counts its element's sites in the structure's order.", "The remaining notes are on the crystal's structure and ground state.", "The gap in r²SCAN is typically 20 to 30% too narrow, by our tests."], "caution": "Some of these results are doubtful; see the notes after them.", "structure": {"cell": {"a": 8.08, "b": 8.09, "c": 8.12, "alpha": 72.8, "beta": 72.28, "gamma": 72.46}, "sites": [["Zr", "1a", 0, 0, 0], ["Zr", "1a", 0.0128, 0.8403, 0.6352], ["Zr", "1a", 0.0834, 0.5769, 0.284], ["Zr", "1a", 0.1568, 0.3866, 0.9206], ["Zr", "1a", 0.2127, 0.1876, 0.5854], ["Zr", "1a", 0.3302, 0.9456, 0.2369], ["Zr", "1a", 0.3958, 0.6948, 0.8932], ["Zr", "1a", 0.4401, 0.5077, 0.5375], ["Zr", "1a", 0.5212, 0.317, 0.1823], ["Zr", "1a", 0.6052, 0.1012, 0.7932], ["Zr", "1a", 0.6917, 0.8857, 0.4111], ["Zr", "1a", 0.7474, 0.702, 0.0441], ["Zr", "1a", 0.8064, 0.491, 0.7146], ["Zr", "1a", 0.893, 0.2254, 0.3389], ["O", "1a", 0.1144, 0.0537, 0.4419], ["O", "1a", 0.1201, 0.144, 0.1164], ["O", "1a", 0.2007, 0.9408, 0.7674], ["O", "1a", 0.2087, 0.8007, 0.1162], ["O", "1a", 0.2517, 0.7353, 0.4468], ["O", "1a", 0.2734, 0.5959, 0.7648], ["O", "1a", 0.2855, 0.4717, 0.0779], ["O", "1a", 0.308, 0.4175, 0.392], ["O", "1a", 0.442, 0.0655, 0.4048], ["O", "1a", 0.4829, 0.1453, 0.0586], ["O", "1a", 0.5147, 0.871, 0.9381], ["O", "1a", 0.5668, 0.7644, 0.2734], ["O", "1a", 0.5793, 0.7004, 0.6296], ["O", "1a", 0.6401, 0.3881, 0.3508], ["O", "1a", 0.6489, 0.351, 0.6932], ["O", "1a", 0.7791, 0.1266, 0.1886], ["O", "1a", 0.8849, 0.7921, 0.1945], ["O", "1a", 0.9213, 0.6901, 0.509], ["O", "1a", 0.9503, 0.5985, 0.8249], ["O", "1a", 0.9504, 0.4746, 0.1572], ["O", "1a", 0.9843, 0.3671, 0.4853], ["O", "1a", 0.9962, 0.263, 0.8232], ["N", "1a", 0.3509, 0.2653, 0.7179], ["N", "1a", 0.6274, 0.5181, 0.9774], ["N", "1a", 0.7751, 0.0211, 0.5471], ["N", "1a", 0.8458, 0.9315, 0.8737]], "relaxed_in": "r²SCAN", "starting_structure": "a calculated one from the Materials Project"}, "values": {"sites": {"Zr1": {"Vzz_1e21_V_per_m2": 3.82, "asymmetry": 0.4, "isotope": "91Zr", "quadrupole_coupling_size_MHz": 16.3, "highest_NQR_line_MHz": 4.74}, "Zr2": {"Vzz_1e21_V_per_m2": 10.5, "asymmetry": 0.95, "isotope": "91Zr", "quadrupole_coupling_size_MHz": 44.7, "highest_NQR_line_MHz": 11.9}, "Zr3": {"Vzz_1e21_V_per_m2": 8.83, "asymmetry": 0.59, "isotope": "91Zr", "quadrupole_coupling_size_MHz": 37.6, "highest_NQR_line_MHz": 10.6}, "Zr4": {"Vzz_1e21_V_per_m2": 10.5, "asymmetry": 0.55, "isotope": "91Zr", "quadrupole_coupling_size_MHz": 44.6, "highest_NQR_line_MHz": 12.7}, "Zr5": {"Vzz_1e21_V_per_m2": -5.88, "asymmetry": 0.73, "isotope": "91Zr", "quadrupole_coupling_size_MHz": 25.0, "highest_NQR_line_MHz": 6.93}, "Zr6": {"Vzz_1e21_V_per_m2": 12.9, "asymmetry": 0.61, "isotope": "91Zr", "quadrupole_coupling_size_MHz": 54.9, "highest_NQR_line_MHz": 15.5}, "Zr7": {"Vzz_1e21_V_per_m2": -9.81, "asymmetry": 0.25, "isotope": "91Zr", "quadrupole_coupling_size_MHz": 41.7, "highest_NQR_line_MHz": 12.4}, "Zr8": {"Vzz_1e21_V_per_m2": 15.2, "asymmetry": 0.99, "isotope": "91Zr", "quadrupole_coupling_size_MHz": 64.9, "highest_NQR_line_MHz": 17.2}, "Zr9": {"Vzz_1e21_V_per_m2": -6.52, "asymmetry": 0.35, "isotope": "91Zr", "quadrupole_coupling_size_MHz": 27.7, "highest_NQR_line_MHz": 8.13}, "Zr10": {"Vzz_1e21_V_per_m2": 12.7, "asymmetry": 0.74, "isotope": "91Zr", "quadrupole_coupling_size_MHz": 53.9, "highest_NQR_line_MHz": 14.9}, "Zr11": {"Vzz_1e21_V_per_m2": 5.34, "asymmetry": 0.23, "isotope": "91Zr", "quadrupole_coupling_size_MHz": 22.7, "highest_NQR_line_MHz": 6.74}, "Zr12": {"Vzz_1e21_V_per_m2": -5.25, "asymmetry": 0.93, "isotope": "91Zr", "quadrupole_coupling_size_MHz": 22.3, "highest_NQR_line_MHz": 5.97}, "Zr13": {"Vzz_1e21_V_per_m2": -9.73, "asymmetry": 0.27, "isotope": "91Zr", "quadrupole_coupling_size_MHz": 41.4, "highest_NQR_line_MHz": 12.2}, "Zr14": {"Vzz_1e21_V_per_m2": 10.5, "asymmetry": 0.87, "isotope": "91Zr", "quadrupole_coupling_size_MHz": 44.8, "highest_NQR_line_MHz": 12.1}, "O1": {"Vzz_1e21_V_per_m2": -2.07, "asymmetry": 0.61, "isotope": "17O", "quadrupole_coupling_size_MHz": 1.28, "highest_NQR_line_MHz": 0.362}, "O2": {"Vzz_1e21_V_per_m2": 1.43, "asymmetry": 0.96, "isotope": "17O", "quadrupole_coupling_size_MHz": 0.885, "highest_NQR_line_MHz": 0.235}, "O3": {"Vzz_1e21_V_per_m2": -0.98, "asymmetry": 0.94, "isotope": "17O", "quadrupole_coupling_size_MHz": 0.604, "highest_NQR_line_MHz": 0.161}, "O4": {"Vzz_1e21_V_per_m2": -2.01, "asymmetry": 0.95, "isotope": "17O", "quadrupole_coupling_size_MHz": 1.24, "highest_NQR_line_MHz": 0.331}, "O5": {"Vzz_1e21_V_per_m2": -1.07, "asymmetry": 0.81, "isotope": "17O", "quadrupole_coupling_size_MHz": 0.66, "highest_NQR_line_MHz": 0.18}, "O6": {"Vzz_1e21_V_per_m2": -2.02, "asymmetry": 0.42, "isotope": "17O", "quadrupole_coupling_size_MHz": 1.25, "highest_NQR_line_MHz": 0.363}, "O7": {"Vzz_1e21_V_per_m2": -1.52, "asymmetry": 0.78, "isotope": "17O", "quadrupole_coupling_size_MHz": 0.939, "highest_NQR_line_MHz": 0.258}, "O8": {"Vzz_1e21_V_per_m2": -1.32, "asymmetry": 0.24, "isotope": "17O", "quadrupole_coupling_size_MHz": 0.817, "highest_NQR_line_MHz": 0.242}, "O9": {"Vzz_1e21_V_per_m2": -0.56, "asymmetry": 0.94, "isotope": "17O", "quadrupole_coupling_size_MHz": 0.345, "highest_NQR_line_MHz": 0.092}, "O10": {"Vzz_1e21_V_per_m2": 2.25, "asymmetry": 0.77, "isotope": "17O", "quadrupole_coupling_size_MHz": 1.39, "highest_NQR_line_MHz": 0.382}, "O11": {"Vzz_1e21_V_per_m2": -1.98, "asymmetry": 0.56, "isotope": "17O", "quadrupole_coupling_size_MHz": 1.23, "highest_NQR_line_MHz": 0.349}, "O12": {"Vzz_1e21_V_per_m2": -1.94, "asymmetry": 0.55, "isotope": "17O", "quadrupole_coupling_size_MHz": 1.2, "highest_NQR_line_MHz": 0.343}, "O13": {"Vzz_1e21_V_per_m2": 1.46, "asymmetry": 0.8, "isotope": "17O", "quadrupole_coupling_size_MHz": 0.902, "highest_NQR_line_MHz": 0.247}, "O14": {"Vzz_1e21_V_per_m2": 1.28, "asymmetry": 0.63, "isotope": "17O", "quadrupole_coupling_size_MHz": 0.79, "highest_NQR_line_MHz": 0.222}, "O15": {"Vzz_1e21_V_per_m2": 2.77, "asymmetry": 0.14, "isotope": "17O", "quadrupole_coupling_size_MHz": 1.71, "highest_NQR_line_MHz": 0.513}, "O16": {"Vzz_1e21_V_per_m2": -1.41, "asymmetry": 0.58, "isotope": "17O", "quadrupole_coupling_size_MHz": 0.875, "highest_NQR_line_MHz": 0.248}, "O17": {"Vzz_1e21_V_per_m2": 1.58, "asymmetry": 0.71, "isotope": "17O", "quadrupole_coupling_size_MHz": 0.981, "highest_NQR_line_MHz": 0.272}, "O18": {"Vzz_1e21_V_per_m2": 1.34, "asymmetry": 0.65, "isotope": "17O", "quadrupole_coupling_size_MHz": 0.827, "highest_NQR_line_MHz": 0.232}, "O19": {"Vzz_1e21_V_per_m2": 2.99, "asymmetry": 0.22, "isotope": "17O", "quadrupole_coupling_size_MHz": 1.85, "highest_NQR_line_MHz": 0.551}, "O20": {"Vzz_1e21_V_per_m2": 1.48, "asymmetry": 0.93, "isotope": "17O", "quadrupole_coupling_size_MHz": 0.919, "highest_NQR_line_MHz": 0.246}, "O21": {"Vzz_1e21_V_per_m2": -1.36, "asymmetry": 0.36, "isotope": "17O", "quadrupole_coupling_size_MHz": 0.841, "highest_NQR_line_MHz": 0.246}, "O22": {"Vzz_1e21_V_per_m2": 1.14, "asymmetry": 0.78, "isotope": "17O", "quadrupole_coupling_size_MHz": 0.709, "highest_NQR_line_MHz": 0.194}, "N1": {"Vzz_1e21_V_per_m2": -1.83, "asymmetry": 0.72, "Vzz_axis": "towards a neighbouring Zr", "isotope": "14N", "quadrupole_coupling_size_MHz": 0.904, "highest_NQR_line_MHz": 0.84}, "N2": {"Vzz_1e21_V_per_m2": 1.15, "asymmetry": 0.59, "Vzz_axis": "at 77° to its shortest bond (to Zr)", "isotope": "14N", "quadrupole_coupling_size_MHz": 0.569, "highest_NQR_line_MHz": 0.51}, "N3": {"Vzz_1e21_V_per_m2": 0.75, "asymmetry": 0.88, "Vzz_axis": "at 75° to its shortest bond (to Zr)", "isotope": "14N", "quadrupole_coupling_size_MHz": 0.373, "highest_NQR_line_MHz": 0.362}, "N4": {"Vzz_1e21_V_per_m2": -1.56, "asymmetry": 0.73, "Vzz_axis": "at 31° to its shortest bond (to Zr)", "isotope": "14N", "quadrupole_coupling_size_MHz": 0.77, "highest_NQR_line_MHz": 0.718}}}, "ground_state": {"method": "r²SCAN", "program": "dft", "energy_above_hull_meV_per_atom": 36, "magnetic_order": "none"}, "notes_on_the_results": {"notes": ["By Löwdin's projections, N1's p orbital along the axis of Vzz holds 1.46 electrons, and the two across it 1.42 each on average; N2's p orbital along the axis of Vzz holds 1.43 electrons, and the two across it 1.44 each on average; N4's p orbital along the axis of Vzz holds 1.45 electrons, and the two across it 1.42 each on average. These counts move charge from anions to cations, so they compare only between sites with like neighbours, and to about 0.03 electron. In our tests an imbalance of under 0.2 electron followed the gradient poorly.", "Where the asymmetry is near 1, Vzz's sign and axis say little."]}, "run_times": {"this_property": ["r²SCAN single point with electric field gradients (40 atoms, 96 k-points): 42 s on 16 vCPUs (AMD EPYC).", "r²SCAN single point (40 atoms, 96 k-points): 80 s on 16 vCPUs (AMD EPYC).", "Together these used 33 vCPU-minutes."]}}